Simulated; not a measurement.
{"formula": "CePt4In", "space_group": "F-43m", "property": "surface energy and work function", "of": {"face": "(1 1 0)", "terminations": ["2 Pt, with CePt2In at 1.35 Å beneath it as cut", "CePt2In, with 2 Pt at 1.35 Å beneath it as cut"]}, "method": {"name": "r²SCAN on a slab", "program": "dft", "known_error": "In our r²SCAN tests, work functions were 0.2 eV too low on average and up to 0.7 (37 faces of 16 crystals), and five elements' mean surface energies within 21% of measurement; compounds' are untested."}, "notes": ["The slab has no spin, so any moment that Ce would take up at the face is left out.", "The surface stress is rough: in our test on one face of a metal, it went from 0.8 to 1.9 N/m with the mesh and the thickness.", "The cut breaks 17.0 Ce–Pt (3.16 Å), 17.0 Pt–In (3.16 Å), 14.6 Pt–Pt (2.68 to 2.71 Å) and 4.9 Ce–In (3.30 Å) bonds per nm², for the two new faces together.", "The slab's two sides differ, so its energy and stress are their means, and any pair of numbers is in the order of the terminations.", "The slab is bare and stoichiometric. A learned potential (PET-OMat) chose its cut and starting positions, from which r²SCAN relaxed it, with its middle held. A reconstruction may have been missed, and no other thickness was tried.", "The values leave out spin–orbit coupling.", "The remaining notes are on the crystal's structure and ground state.", "r²SCAN leaves the 4f electron of trivalent Ce at the Fermi level, which can make an insulator a metal. A partly filled 4f shell has several states in r²SCAN, and a calculation can end in one that is up to 0.1 eV per atom above the lowest."], "caution": "Some of these results are doubtful; see the notes after them.", "values": {"mean_surface_energy_J_per_m2": 1.39, "work_function_eV": [4.35, 3.46], "mean_tensile_surface_stress_averaged_over_directions_N_per_m": 1.4, "outer_atoms_move_out_from_slab_middle_A": [{"Pt": -0.21}, {"Ce": -0.16, "Pt": -0.47, "In": -0.03}]}, "structure": {"cell": {"a": 7.621}, "sites": [["Ce", "4a", 0, 0, 0], ["Pt", "16e", 0.6244, 0.6244, 0.6244], ["In", "4c", 0.25, 0.25, 0.25]], "relaxed_in": "r²SCAN", "starting_structure": "a calculated one from the Materials Project", "slab": {"atoms": 30, "thickness_A": 13.5, "surface_cell": {"a": 5.39, "b": 7.62, "gamma": 90.0}}}, "ground_state": {"method": "r²SCAN", "program": "dft", "energy_above_hull_meV_per_atom": 7, "magnetic_order": "none", "kind_of_order_is_decided_in_this_method": false}, "notes_on_the_results": {"notes": ["Relaxing moves In atoms by up to 1.2 Å, so the values are of a face that has rearranged, and may no longer end as it was cut.", "Another cut of this face gives 1.38 J/m².", "The remaining notes are on the crystal's structure and ground state.", "A rougher run with a net moment of 1 μB held in the primitive cell lay 13.4 meV per atom lower, so a state with moments probably lies lower."]}, "run_times": {"this_property": ["The learned potential PET-OMat, first guess at the structure, which DFT may not use (6 atoms): 9 s on 4 vCPUs (AMD EPYC).", "The learned potential PET-OMat, screening and relaxations of candidate slabs, 3 runs (at most 112 atoms): from 88 s (1 face) to 4.5 min (7 faces) on 16 vCPUs (AMD EPYC), summing to 8.0 min.", "r²SCAN relaxation in a fixed cell, 6 runs (cell with vacuum): from 30 s (24 atoms, 49 k-points, 5 steps) to 4.2 min (48 atoms, 28 k-points, 7 steps) on 16 vCPUs (AMD EPYC), summing to 10 min.", "r²SCAN single point, 8 runs: from 30 s (24 atoms, 121 k-points, cell with vacuum) to 4.4 min (48 atoms, 66 k-points, cell with vacuum) on 16 vCPUs (AMD EPYC), summing to 16 min.", "r²SCAN single point, 2 runs (6 atoms): 90 s (1,815 k-points) and 3.0 min (2,200 k-points) on 4 vCPUs (AMD EPYC).", "Together these used 9.5 vCPU-hours.", "These runs were for 6 cuts of its faces together."]}}